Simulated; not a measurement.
{"formula": "Mg2Zn16Ga", "space_group": "R3m", "property": "optical response and colour of a metal", "method": {"name": "r²SCAN", "program": "dft", "known_error": "In our tests on 21 metals, its reflectance near 633 nm missed the measured one by 4 percentage points in the median, but by 19 to 28 in copper, TiN and AuAl₂, and in an earlier test by 38 in VN."}, "notes": ["The spectrum is that of independent particles, without local fields or spin–orbit coupling. The free electrons' damping isn't calculated, but taken as 0.1 eV. The transitions between bands are smeared by 0.1 eV, and their lifetimes, which would smooth peaks and dips, are left out.", "A reflectance is a flat surface's at normal incidence, and the colour is that of its mirror reflection in daylight. They and ε are means over polarisations. The film is free-standing and has that mean ε, and the sunlight is AM1.5G. The sphere is far smaller than the wavelength, and a value for a range is a mean over photon energy.", "The lowest plasmon is taken as the first energy at which ε₁ rises through zero with an ε₂ under 2, or under 5 if that zero is sharp. The strongest peak of energy loss can lie far higher. Over 8 eV ε₁ often grazes zero, so the plasmon can be many eV wide, and another zero could have counted. Its energy hasn't been tested against measurement."], "structure": {"cell": {"a": 8.868, "c": 12.871}, "sites": [["Mg", "3a", 0, 0, 0], ["Mg", "3a", 0, 0, 0.3033], ["Zn", "3a", 0, 0, 0.5483], ["Zn", "9b", 0.1641, 0.8359, 0.1373], ["Zn", "9b", 0.1649, 0.8351, 0.4796], ["Zn", "9b", 0.1713, 0.8287, 0.8229], ["Zn", "18c", 0.0003, 0.3137, 0.6462], ["Ga", "3a", 0, 0, 0.7494]], "relaxed_in": "r²SCAN", "starting_structure": "a calculated one from the Alexandria database"}, "values": {"unscreened_plasma_energy_of_free_electrons_eV": 5.74, "least_unscreened_plasma_energy_over_polarisations_eV": 5.59, "polarisation_of_plasmon_and_onset": "none, as they are those of the mean ε", "lowest_plasmon_eV": 12.09, "interband_onset_eV": null, "reflectance_percent": {"450 nm": 81, "550 nm": 80, "633 nm": 79, "650 nm": 78}, "permittivity_at_633_nm": {"ε1": -30, "ε2": 37}, "interband_ε2": {"0.5 eV": 210, "0.75 eV": 112, "1 eV": 70, "1.25 eV": 49, "1.5 eV": 45, "2 eV": 35, "3 eV": 11, "5 eV": 2.0}, "plasmonic_quality_−ε1/ε2_at_633_nm": 0.81, "colour_CIELAB": {"L*": 92, "a*": -1, "b*": -1, "C*": 1}, "sunlight_absorbed_by_an_opaque_piece_percent": 19, "daylight_through_a_10_nm_film_percent": 10, "width_of_hyperbolic_range_eV": 0.0, "absorption_of_a_small_sphere_in_water_um2_per_um3": {"400 to 700 nm": 5.9, "700 to 1350 nm": 2.1}, "mean_interband_ε2_from_800_to_2500_nm": 86}, "ground_state": {"method": "r²SCAN", "program": "dft", "energy_above_hull_meV_per_atom": 43, "magnetic_order": "none"}, "notes_on_the_results": {"notes": ["The free electrons' plasma energy is 5.74 eV (5.8 across c and 5.6 along c). With the transitions between bands, the lowest plasmon lies at 12.09 eV, where the mean ε₁ rises through zero and ε₂, with the free electrons' part, is 0.66.", "The mean ε₂ of the transitions between bands is already over 1 at 0.3 eV, the lowest energy that is looked at, so no onset is given. A clear window, in which it stays under 1 just above the plasmon, is looked for only where the plasmon lies under 5 eV.", "At 633 nm, depending on the polarisation, it reflects 80% across c and 76% along c, a contrast of 4 points.", "The absorption of a small sphere of it in water has no strong, clear peak between 0.5 and 5 eV, but rises to 69 μm² per μm³ by 5 eV. The sphere's plasmon needs ε₁ near −3.5 and a small ε₂."]}, "run_times": {"this_property": ["r²SCAN single point with independent-particle optics (19 atoms, 200 k-points, 203 bands, k·p interpolation between the k-points): 4.8 min on 4 vCPUs (Intel Xeon)."]}}